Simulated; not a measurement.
{"series": "A molecule breaks one of a surface atom's bonds (the etchant: HF; the proton's relay: HF; the surface: Si(110), with one H on each top Si atom; the site: 1; the atom's end groups at first: F; the kind of bond: one to the solid; the earlier steps' gas: HF)", "what_changes": "the number of earlier steps on that atom, and where an atom has unlike bonds the one that breaks", "about": "These values are gathered from the members' own records, and the series may have further members that aren't given here. A pair of members is compared in the methods that have both. The methods disagree on it if two put it in opposite orders, each by more than any stated margin, and it's otherwise too close to tell if one is within that margin. Signs are counted likewise. A percentage is null where the mean size is within the margin. Agreement between methods doesn't show that they're right.", "quantities": [{"quantity": "the barrier from the lowest earlier minimum on the surface to the saddle, in eV", "methods_and_checks": [{"for": ["0, (*Si)(*SiH)₂SiF, bond to *Si (a back bond)", "0, (*Si)(*SiH)₂SiF, bond to *SiH (a chain bond)", "1, (*Si)(*SiH)SiF₂, bond to *Si (a back bond)", "2, (*Si)SiF₃, bond to *Si (a back bond)"], "about": "Plane-wave PAW DFT on slabs in VASP 6.6.1, with no zero-point terms. A learned potential proposed the structures, r²SCAN+rVV10 converged them, and any other method is a single point on those. Where 17 saddles from the same search were set against experiments, mostly for small molecules on silicon and metals, r²SCAN+rVV10's energy from the gas was off by 0.38 eV on average (70% of their mean size), and too low in 16. Against seven measured activation energies of eliminations from silanes, halodisilanes and germanes in the gas, r²SCAN+rVV10 with zero-point terms was off by 0.18 eV on average (8%), and missed our mark on the changes between like reactions (0.28 eV off, or about 100% of their mean size). On those molecules ωB97M-V (7%) and CCSD(T) (5%) met our marks. The highest step of one atom's removal didn't predict the measured activation energies of eight whole etches of Si and SiO₂, and missed our mark. Three of those, all by halogens or their atoms, had a stage for which no path to a stable product was found, and the other five were off by 0.8 eV on average (about 80%). These checks, and any counts of repeated searches, are from calculations in our DFT code, another code. The quickest 26 of 28 steps that were searched afresh in both codes had the same sort of outcome, though in one a search found only a part of the path. Their r²SCAN+rVV10 barriers and other energies differed by a mean 0.018 eV (under 2%), and by at most 0.05 eV but for two reaction energies (0.13 and 0.28 eV), whose searches probably found different products. The other 2 weren't compared. RPBE has no dispersion term, so can put a state that dispersion binds, as it does a large adsorbed molecule, far too high. The methods' agreement is therefore also counted without it. A value “on a cluster” is a hybrid's on the slab, corrected to the named method on a cluster that is cut from it, and so isn't independent of that hybrid's."}, {"for": ["1, (*Si)(*SiH)SiF₂, bond to *SiH (a chain bond)"], "about": "Plane-wave PAW DFT on slabs in VASP 6.6.1, with no zero-point terms. A learned potential proposed the structures, r²SCAN+rVV10 converged them, and any other method is a single point on those. Where 17 saddles from the same search were set against experiments, mostly for small molecules on silicon and metals, r²SCAN+rVV10's energy from the gas was off by 0.38 eV on average (70% of their mean size), and too low in 16. Against seven measured activation energies of eliminations from silanes, halodisilanes and germanes in the gas, r²SCAN+rVV10 with zero-point terms was off by 0.18 eV on average (8%), and missed our mark on the changes between like reactions (0.28 eV off, or about 100% of their mean size). On those molecules ωB97M-V (7%) and CCSD(T) (5%) met our marks. The highest step of one atom's removal didn't predict the measured activation energies of eight whole etches of Si and SiO₂, and missed our mark. Three of those, all by halogens or their atoms, had a stage for which no path to a stable product was found, and the other five were off by 0.8 eV on average (about 80%). These checks, and any counts of repeated searches, are from calculations in our DFT code, another code. The quickest 26 of 28 steps that were searched afresh in both codes had the same sort of outcome, though in one a search found only a part of the path. Their r²SCAN+rVV10 barriers and other energies differed by a mean 0.018 eV (under 2%), and by at most 0.05 eV but for two reaction energies (0.13 and 0.28 eV), whose searches probably found different products. The other 2 weren't compared. RPBE has no dispersion term, so can put a state that dispersion binds, as it does a large adsorbed molecule, far too high. The methods' agreement is therefore also counted without it."}], "members": [{"member": "0, (*Si)(*SiH)₂SiF, bond to *Si (a back bond)", "note": "On its path the second molecule reacts by itself, and relays no proton, and the first only takes its place afterwards.", "r²SCAN+rVV10": 1.85, "CCSD(T) on a cluster": 2.12, "HSE06-D3(BJ)": 1.98, "rev-vdW-DF2": 1.8, "RPBE": 1.99, "ωB97M-V on a cluster": 1.98}, {"member": "0, (*Si)(*SiH)₂SiF, bond to *SiH (a chain bond)", "note": "Its own record lists a doubt.", "r²SCAN+rVV10": 2.01, "CCSD(T) on a cluster": 2.62, "HSE06-D3(BJ)": 2.35, "rev-vdW-DF2": 1.93, "RPBE": 2.29, "ωB97M-V on a cluster": 2.4}, {"member": "1, (*Si)(*SiH)SiF₂, bond to *Si (a back bond)", "note": "Its own record lists a doubt. On its path the second molecule reacts by itself, and relays no proton, and the first only takes its place afterwards. Earlier steps pressed their atoms into a tight place, and the value includes the relief of any strain there.", "r²SCAN+rVV10": 1.34, "HSE06-D3(BJ)": 1.53, "rev-vdW-DF2": 1.36, "RPBE": 1.53, "ωB97M-V on a cluster": 1.55}, {"member": "1, (*Si)(*SiH)SiF₂, bond to *SiH (a chain bond)", "note": "Its own record lists a doubt. Earlier steps pressed their atoms into a tight place, and the value includes the relief of any strain there.", "r²SCAN+rVV10": 1.52, "HSE06-D3(BJ)": 1.84, "rev-vdW-DF2": 1.47, "RPBE": 1.83}, {"member": "2, (*Si)SiF₃, bond to *Si (a back bond)", "note": "On its path the second molecule reacts by itself, and relays no proton, and the first only takes its place afterwards. Earlier steps left its group in a pit, and the value includes the relief of any strain there.", "r²SCAN+rVV10": 1.84, "CCSD(T) on a cluster": 2.16, "HSE06-D3(BJ)": 2.01, "rev-vdW-DF2": 1.84, "RPBE": 2.04, "ωB97M-V on a cluster": 2.04}], "agreement": {"margin": 0.03, "all methods but CCSD(T) on a cluster and RPBE and ωB97M-V on a cluster": {"on_each_member's_sign": {"agree": 5, "disagree": 0}, "on_each_pair's_order": {"agree": 9, "disagree": 0, "too_close_to_tell": 1}}, "all methods": {"on_each_member's_sign": {"agree": 5, "disagree": 0}, "on_each_pair's_order": {"agree": 9, "disagree": 0, "too_close_to_tell": 1}}, "HSE06-D3(BJ) against r²SCAN+rVV10": {"on_each_member's_sign": {"agree": 5, "disagree": 0}, "on_each_pair's_order": {"agree": 9, "disagree": 0, "too_close_to_tell": 1}, "mean_difference": 0.23, "mean_absolute_difference_as_percent_of_the_mean_size": 13.4, "mean_absolute_difference_in_changes_between_members_as_percent_of_their_mean_size": 34.1}, "rev-vdW-DF2 against r²SCAN+rVV10": {"on_each_member's_sign": {"agree": 5, "disagree": 0}, "on_each_pair's_order": {"agree": 9, "disagree": 0, "too_close_to_tell": 1}, "mean_difference": -0.032, "mean_absolute_difference_as_percent_of_the_mean_size": 2.3, "mean_absolute_difference_in_changes_between_members_as_percent_of_their_mean_size": 15.0}, "RPBE against r²SCAN+rVV10": {"on_each_member's_sign": {"agree": 5, "disagree": 0}, "on_each_pair's_order": {"agree": 9, "disagree": 0, "too_close_to_tell": 1}, "mean_difference": 0.224, "mean_absolute_difference_as_percent_of_the_mean_size": 13.1, "mean_absolute_difference_in_changes_between_members_as_percent_of_their_mean_size": 25.7}, "ωB97M-V on a cluster against r²SCAN+rVV10": {"on_each_member's_sign": {"agree": 4, "disagree": 0}, "on_each_pair's_order": {"agree": 5, "disagree": 0, "too_close_to_tell": 1}, "mean_difference": 0.232, "mean_absolute_difference_as_percent_of_the_mean_size": 13.2, "mean_absolute_difference_in_changes_between_members_as_percent_of_their_mean_size": 39.1}, "CCSD(T) on a cluster against r²SCAN+rVV10": {"on_each_member's_sign": {"agree": 3, "disagree": 0}, "on_each_pair's_order": {"agree": 2, "disagree": 0, "too_close_to_tell": 1}, "mean_difference": 0.4, "mean_absolute_difference_as_percent_of_the_mean_size": 21.1, "mean_absolute_difference_in_changes_between_members_as_percent_of_their_mean_size": 200.0}}}, {"quantity": "the largest rise on the whole way from the reactants to the products, any desorption included, in eV", "methods_and_checks": [{"for": ["0, (*Si)(*SiH)₂SiF, bond to *Si (a back bond)", "0, (*Si)(*SiH)₂SiF, bond to *SiH (a chain bond)", "1, (*Si)(*SiH)SiF₂, bond to *Si (a back bond)", "2, (*Si)SiF₃, bond to *Si (a back bond)"], "about": "Plane-wave PAW DFT on slabs in VASP 6.6.1, with no zero-point terms. A learned potential proposed the structures, r²SCAN+rVV10 converged them, and any other method is a single point on those. Where 17 saddles from the same search were set against experiments, mostly for small molecules on silicon and metals, r²SCAN+rVV10's energy from the gas was off by 0.38 eV on average (70% of their mean size), and too low in 16. Against seven measured activation energies of eliminations from silanes, halodisilanes and germanes in the gas, r²SCAN+rVV10 with zero-point terms was off by 0.18 eV on average (8%), and missed our mark on the changes between like reactions (0.28 eV off, or about 100% of their mean size). On those molecules ωB97M-V (7%) and CCSD(T) (5%) met our marks. The highest step of one atom's removal didn't predict the measured activation energies of eight whole etches of Si and SiO₂, and missed our mark. Three of those, all by halogens or their atoms, had a stage for which no path to a stable product was found, and the other five were off by 0.8 eV on average (about 80%). These checks, and any counts of repeated searches, are from calculations in our DFT code, another code. The quickest 26 of 28 steps that were searched afresh in both codes had the same sort of outcome, though in one a search found only a part of the path. Their r²SCAN+rVV10 barriers and other energies differed by a mean 0.018 eV (under 2%), and by at most 0.05 eV but for two reaction energies (0.13 and 0.28 eV), whose searches probably found different products. The other 2 weren't compared. RPBE has no dispersion term, so can put a state that dispersion binds, as it does a large adsorbed molecule, far too high. The methods' agreement is therefore also counted without it. A value “on a cluster” is a hybrid's on the slab, corrected to the named method on a cluster that is cut from it, and so isn't independent of that hybrid's."}, {"for": ["1, (*Si)(*SiH)SiF₂, bond to *SiH (a chain bond)"], "about": "Plane-wave PAW DFT on slabs in VASP 6.6.1, with no zero-point terms. A learned potential proposed the structures, r²SCAN+rVV10 converged them, and any other method is a single point on those. Where 17 saddles from the same search were set against experiments, mostly for small molecules on silicon and metals, r²SCAN+rVV10's energy from the gas was off by 0.38 eV on average (70% of their mean size), and too low in 16. Against seven measured activation energies of eliminations from silanes, halodisilanes and germanes in the gas, r²SCAN+rVV10 with zero-point terms was off by 0.18 eV on average (8%), and missed our mark on the changes between like reactions (0.28 eV off, or about 100% of their mean size). On those molecules ωB97M-V (7%) and CCSD(T) (5%) met our marks. The highest step of one atom's removal didn't predict the measured activation energies of eight whole etches of Si and SiO₂, and missed our mark. Three of those, all by halogens or their atoms, had a stage for which no path to a stable product was found, and the other five were off by 0.8 eV on average (about 80%). These checks, and any counts of repeated searches, are from calculations in our DFT code, another code. The quickest 26 of 28 steps that were searched afresh in both codes had the same sort of outcome, though in one a search found only a part of the path. Their r²SCAN+rVV10 barriers and other energies differed by a mean 0.018 eV (under 2%), and by at most 0.05 eV but for two reaction energies (0.13 and 0.28 eV), whose searches probably found different products. The other 2 weren't compared. RPBE has no dispersion term, so can put a state that dispersion binds, as it does a large adsorbed molecule, far too high. The methods' agreement is therefore also counted without it."}], "members": [{"member": "0, (*Si)(*SiH)₂SiF, bond to *Si (a back bond)", "note": "On its path the second molecule reacts by itself, and relays no proton, and the first only takes its place afterwards.", "r²SCAN+rVV10": 1.85, "CCSD(T) on a cluster": 2.12, "HSE06-D3(BJ)": 1.98, "rev-vdW-DF2": 1.8, "RPBE": 1.99, "ωB97M-V on a cluster": 1.98}, {"member": "0, (*Si)(*SiH)₂SiF, bond to *SiH (a chain bond)", "note": "Its own record lists a doubt.", "r²SCAN+rVV10": 2.01, "CCSD(T) on a cluster": 2.62, "HSE06-D3(BJ)": 2.35, "rev-vdW-DF2": 1.93, "RPBE": 2.29, "ωB97M-V on a cluster": 2.4}, {"member": "1, (*Si)(*SiH)SiF₂, bond to *Si (a back bond)", "note": "Its own record lists a doubt. On its path the second molecule reacts by itself, and relays no proton, and the first only takes its place afterwards. Earlier steps pressed their atoms into a tight place, and the value includes the relief of any strain there.", "r²SCAN+rVV10": 1.34, "HSE06-D3(BJ)": 1.53, "rev-vdW-DF2": 1.36, "RPBE": 1.53, "ωB97M-V on a cluster": 1.55}, {"member": "1, (*Si)(*SiH)SiF₂, bond to *SiH (a chain bond)", "note": "Its own record lists a doubt. Earlier steps pressed their atoms into a tight place, and the value includes the relief of any strain there.", "r²SCAN+rVV10": 1.52, "HSE06-D3(BJ)": 1.84, "rev-vdW-DF2": 1.47, "RPBE": 1.83}, {"member": "2, (*Si)SiF₃, bond to *Si (a back bond)", "note": "On its path the second molecule reacts by itself, and relays no proton, and the first only takes its place afterwards. Earlier steps left its group in a pit, and the value includes the relief of any strain there.", "r²SCAN+rVV10": 1.84, "CCSD(T) on a cluster": 2.16, "HSE06-D3(BJ)": 2.01, "rev-vdW-DF2": 1.84, "RPBE": 2.04, "ωB97M-V on a cluster": 2.04}], "agreement": {"margin": 0.03, "all methods but CCSD(T) on a cluster and RPBE and ωB97M-V on a cluster": {"on_each_member's_sign": {"agree": 5, "disagree": 0}, "on_each_pair's_order": {"agree": 9, "disagree": 0, "too_close_to_tell": 1}}, "all methods": {"on_each_member's_sign": {"agree": 5, "disagree": 0}, "on_each_pair's_order": {"agree": 9, "disagree": 0, "too_close_to_tell": 1}}, "HSE06-D3(BJ) against r²SCAN+rVV10": {"on_each_member's_sign": {"agree": 5, "disagree": 0}, "on_each_pair's_order": {"agree": 9, "disagree": 0, "too_close_to_tell": 1}, "mean_difference": 0.23, "mean_absolute_difference_as_percent_of_the_mean_size": 13.4, "mean_absolute_difference_in_changes_between_members_as_percent_of_their_mean_size": 34.1}, "rev-vdW-DF2 against r²SCAN+rVV10": {"on_each_member's_sign": {"agree": 5, "disagree": 0}, "on_each_pair's_order": {"agree": 9, "disagree": 0, "too_close_to_tell": 1}, "mean_difference": -0.032, "mean_absolute_difference_as_percent_of_the_mean_size": 2.3, "mean_absolute_difference_in_changes_between_members_as_percent_of_their_mean_size": 15.0}, "RPBE against r²SCAN+rVV10": {"on_each_member's_sign": {"agree": 5, "disagree": 0}, "on_each_pair's_order": {"agree": 9, "disagree": 0, "too_close_to_tell": 1}, "mean_difference": 0.224, "mean_absolute_difference_as_percent_of_the_mean_size": 13.1, "mean_absolute_difference_in_changes_between_members_as_percent_of_their_mean_size": 25.7}, "ωB97M-V on a cluster against r²SCAN+rVV10": {"on_each_member's_sign": {"agree": 4, "disagree": 0}, "on_each_pair's_order": {"agree": 5, "disagree": 0, "too_close_to_tell": 1}, "mean_difference": 0.232, "mean_absolute_difference_as_percent_of_the_mean_size": 13.2, "mean_absolute_difference_in_changes_between_members_as_percent_of_their_mean_size": 39.1}, "CCSD(T) on a cluster against r²SCAN+rVV10": {"on_each_member's_sign": {"agree": 3, "disagree": 0}, "on_each_pair's_order": {"agree": 2, "disagree": 0, "too_close_to_tell": 1}, "mean_difference": 0.4, "mean_absolute_difference_as_percent_of_the_mean_size": 21.1, "mean_absolute_difference_in_changes_between_members_as_percent_of_their_mean_size": 200.0}}}, {"quantity": "the saddle's energy from the gas, in eV", "methods_and_checks": [{"for": ["0, (*Si)(*SiH)₂SiF, bond to *Si (a back bond)", "0, (*Si)(*SiH)₂SiF, bond to *SiH (a chain bond)", "1, (*Si)(*SiH)SiF₂, bond to *Si (a back bond)", "2, (*Si)SiF₃, bond to *Si (a back bond)"], "about": "Plane-wave PAW DFT on slabs in VASP 6.6.1, with no zero-point terms. A learned potential proposed the structures, r²SCAN+rVV10 converged them, and any other method is a single point on those. Where 17 saddles from the same search were set against experiments, mostly for small molecules on silicon and metals, r²SCAN+rVV10's energy from the gas was off by 0.38 eV on average (70% of their mean size), and too low in 16. Against seven measured activation energies of eliminations from silanes, halodisilanes and germanes in the gas, r²SCAN+rVV10 with zero-point terms was off by 0.18 eV on average (8%), and missed our mark on the changes between like reactions (0.28 eV off, or about 100% of their mean size). On those molecules ωB97M-V (7%) and CCSD(T) (5%) met our marks. The highest step of one atom's removal didn't predict the measured activation energies of eight whole etches of Si and SiO₂, and missed our mark. Three of those, all by halogens or their atoms, had a stage for which no path to a stable product was found, and the other five were off by 0.8 eV on average (about 80%). These checks, and any counts of repeated searches, are from calculations in our DFT code, another code. The quickest 26 of 28 steps that were searched afresh in both codes had the same sort of outcome, though in one a search found only a part of the path. Their r²SCAN+rVV10 barriers and other energies differed by a mean 0.018 eV (under 2%), and by at most 0.05 eV but for two reaction energies (0.13 and 0.28 eV), whose searches probably found different products. The other 2 weren't compared. RPBE has no dispersion term, so can put a state that dispersion binds, as it does a large adsorbed molecule, far too high. The methods' agreement is therefore also counted without it. A value “on a cluster” is a hybrid's on the slab, corrected to the named method on a cluster that is cut from it, and so isn't independent of that hybrid's."}, {"for": ["1, (*Si)(*SiH)SiF₂, bond to *SiH (a chain bond)"], "about": "Plane-wave PAW DFT on slabs in VASP 6.6.1, with no zero-point terms. A learned potential proposed the structures, r²SCAN+rVV10 converged them, and any other method is a single point on those. Where 17 saddles from the same search were set against experiments, mostly for small molecules on silicon and metals, r²SCAN+rVV10's energy from the gas was off by 0.38 eV on average (70% of their mean size), and too low in 16. Against seven measured activation energies of eliminations from silanes, halodisilanes and germanes in the gas, r²SCAN+rVV10 with zero-point terms was off by 0.18 eV on average (8%), and missed our mark on the changes between like reactions (0.28 eV off, or about 100% of their mean size). On those molecules ωB97M-V (7%) and CCSD(T) (5%) met our marks. The highest step of one atom's removal didn't predict the measured activation energies of eight whole etches of Si and SiO₂, and missed our mark. Three of those, all by halogens or their atoms, had a stage for which no path to a stable product was found, and the other five were off by 0.8 eV on average (about 80%). These checks, and any counts of repeated searches, are from calculations in our DFT code, another code. The quickest 26 of 28 steps that were searched afresh in both codes had the same sort of outcome, though in one a search found only a part of the path. Their r²SCAN+rVV10 barriers and other energies differed by a mean 0.018 eV (under 2%), and by at most 0.05 eV but for two reaction energies (0.13 and 0.28 eV), whose searches probably found different products. The other 2 weren't compared. RPBE has no dispersion term, so can put a state that dispersion binds, as it does a large adsorbed molecule, far too high. The methods' agreement is therefore also counted without it."}], "members": [{"member": "0, (*Si)(*SiH)₂SiF, bond to *Si (a back bond)", "note": "On its path the second molecule reacts by itself, and relays no proton, and the first only takes its place afterwards.", "r²SCAN+rVV10": 1.12, "CCSD(T) on a cluster": 1.52, "HSE06-D3(BJ)": 1.32, "rev-vdW-DF2": 1.12, "RPBE": 1.68, "ωB97M-V on a cluster": 1.34}, {"member": "0, (*Si)(*SiH)₂SiF, bond to *SiH (a chain bond)", "note": "Its own record lists a doubt.", "r²SCAN+rVV10": 1.27, "CCSD(T) on a cluster": 2.03, "HSE06-D3(BJ)": 1.69, "rev-vdW-DF2": 1.25, "RPBE": 1.99, "ωB97M-V on a cluster": 1.76}, {"member": "1, (*Si)(*SiH)SiF₂, bond to *Si (a back bond)", "note": "Its own record lists a doubt. On its path the second molecule reacts by itself, and relays no proton, and the first only takes its place afterwards. Earlier steps pressed their atoms into a tight place, and the value includes the relief of any strain there.", "r²SCAN+rVV10": 0.59, "HSE06-D3(BJ)": 0.87, "rev-vdW-DF2": 0.67, "RPBE": 1.23, "ωB97M-V on a cluster": 0.93}, {"member": "1, (*Si)(*SiH)SiF₂, bond to *SiH (a chain bond)", "note": "Its own record lists a doubt. Earlier steps pressed their atoms into a tight place, and the value includes the relief of any strain there.", "r²SCAN+rVV10": 0.8, "HSE06-D3(BJ)": 1.22, "rev-vdW-DF2": 0.82, "RPBE": 1.56}, {"member": "2, (*Si)SiF₃, bond to *Si (a back bond)", "note": "On its path the second molecule reacts by itself, and relays no proton, and the first only takes its place afterwards. Earlier steps left its group in a pit, and the value includes the relief of any strain there.", "r²SCAN+rVV10": 1.18, "CCSD(T) on a cluster": 1.64, "HSE06-D3(BJ)": 1.44, "rev-vdW-DF2": 1.25, "RPBE": 1.84, "ωB97M-V on a cluster": 1.49}], "agreement": {"margin": 0.03, "all methods but CCSD(T) on a cluster and RPBE and ωB97M-V on a cluster": {"on_each_member's_sign": {"agree": 5, "disagree": 0}, "on_each_pair's_order": {"agree": 9, "disagree": 0, "too_close_to_tell": 1}}, "all methods": {"on_each_member's_sign": {"agree": 5, "disagree": 0}, "on_each_pair's_order": {"agree": 9, "disagree": 0, "too_close_to_tell": 1}}, "HSE06-D3(BJ) against r²SCAN+rVV10": {"on_each_member's_sign": {"agree": 5, "disagree": 0}, "on_each_pair's_order": {"agree": 10, "disagree": 0}, "mean_difference": 0.316, "mean_absolute_difference_as_percent_of_the_mean_size": 31.9, "mean_absolute_difference_in_changes_between_members_as_percent_of_their_mean_size": 34.5}, "rev-vdW-DF2 against r²SCAN+rVV10": {"on_each_member's_sign": {"agree": 5, "disagree": 0}, "on_each_pair's_order": {"agree": 9, "disagree": 0, "too_close_to_tell": 1}, "mean_difference": 0.03, "mean_absolute_difference_as_percent_of_the_mean_size": 3.8, "mean_absolute_difference_in_changes_between_members_as_percent_of_their_mean_size": 15.5}, "RPBE against r²SCAN+rVV10": {"on_each_member's_sign": {"agree": 5, "disagree": 0}, "on_each_pair's_order": {"agree": 10, "disagree": 0}, "mean_difference": 0.668, "mean_absolute_difference_as_percent_of_the_mean_size": 67.3, "mean_absolute_difference_in_changes_between_members_as_percent_of_their_mean_size": 27.6}, "ωB97M-V on a cluster against r²SCAN+rVV10": {"on_each_member's_sign": {"agree": 4, "disagree": 0}, "on_each_pair's_order": {"agree": 6, "disagree": 0}, "mean_difference": 0.34, "mean_absolute_difference_as_percent_of_the_mean_size": 32.7, "mean_absolute_difference_in_changes_between_members_as_percent_of_their_mean_size": 40.0}, "CCSD(T) on a cluster against r²SCAN+rVV10": {"on_each_member's_sign": {"agree": 3, "disagree": 0}, "on_each_pair's_order": {"agree": 3, "disagree": 0}, "mean_difference": 0.54, "mean_absolute_difference_as_percent_of_the_mean_size": 45.4, "mean_absolute_difference_in_changes_between_members_as_percent_of_their_mean_size": 240.0}}}, {"quantity": "the adsorption energy, in eV", "methods_and_checks": [{"for": ["0, (*Si)(*SiH)₂SiF, bond to *Si (a back bond)", "0, (*Si)(*SiH)₂SiF, bond to *SiH (a chain bond)", "1, (*Si)(*SiH)SiF₂, bond to *Si (a back bond)", "2, (*Si)SiF₃, bond to *Si (a back bond)"], "about": "Plane-wave PAW DFT on slabs in VASP 6.6.1, with no zero-point terms. A learned potential proposed the structures, r²SCAN+rVV10 converged them, and any other method is a single point on those. Where 17 saddles from the same search were set against experiments, mostly for small molecules on silicon and metals, r²SCAN+rVV10's energy from the gas was off by 0.38 eV on average (70% of their mean size), and too low in 16. Against seven measured activation energies of eliminations from silanes, halodisilanes and germanes in the gas, r²SCAN+rVV10 with zero-point terms was off by 0.18 eV on average (8%), and missed our mark on the changes between like reactions (0.28 eV off, or about 100% of their mean size). On those molecules ωB97M-V (7%) and CCSD(T) (5%) met our marks. The highest step of one atom's removal didn't predict the measured activation energies of eight whole etches of Si and SiO₂, and missed our mark. Three of those, all by halogens or their atoms, had a stage for which no path to a stable product was found, and the other five were off by 0.8 eV on average (about 80%). These checks, and any counts of repeated searches, are from calculations in our DFT code, another code. The quickest 26 of 28 steps that were searched afresh in both codes had the same sort of outcome, though in one a search found only a part of the path. Their r²SCAN+rVV10 barriers and other energies differed by a mean 0.018 eV (under 2%), and by at most 0.05 eV but for two reaction energies (0.13 and 0.28 eV), whose searches probably found different products. The other 2 weren't compared. RPBE has no dispersion term, so can put a state that dispersion binds, as it does a large adsorbed molecule, far too high. The methods' agreement is therefore also counted without it. A value “on a cluster” is a hybrid's on the slab, corrected to the named method on a cluster that is cut from it, and so isn't independent of that hybrid's."}, {"for": ["1, (*Si)(*SiH)SiF₂, bond to *SiH (a chain bond)"], "about": "Plane-wave PAW DFT on slabs in VASP 6.6.1, with no zero-point terms. A learned potential proposed the structures, r²SCAN+rVV10 converged them, and any other method is a single point on those. Where 17 saddles from the same search were set against experiments, mostly for small molecules on silicon and metals, r²SCAN+rVV10's energy from the gas was off by 0.38 eV on average (70% of their mean size), and too low in 16. Against seven measured activation energies of eliminations from silanes, halodisilanes and germanes in the gas, r²SCAN+rVV10 with zero-point terms was off by 0.18 eV on average (8%), and missed our mark on the changes between like reactions (0.28 eV off, or about 100% of their mean size). On those molecules ωB97M-V (7%) and CCSD(T) (5%) met our marks. The highest step of one atom's removal didn't predict the measured activation energies of eight whole etches of Si and SiO₂, and missed our mark. Three of those, all by halogens or their atoms, had a stage for which no path to a stable product was found, and the other five were off by 0.8 eV on average (about 80%). These checks, and any counts of repeated searches, are from calculations in our DFT code, another code. The quickest 26 of 28 steps that were searched afresh in both codes had the same sort of outcome, though in one a search found only a part of the path. Their r²SCAN+rVV10 barriers and other energies differed by a mean 0.018 eV (under 2%), and by at most 0.05 eV but for two reaction energies (0.13 and 0.28 eV), whose searches probably found different products. The other 2 weren't compared. RPBE has no dispersion term, so can put a state that dispersion binds, as it does a large adsorbed molecule, far too high. The methods' agreement is therefore also counted without it."}], "members": [{"member": "0, (*Si)(*SiH)₂SiF, bond to *Si (a back bond)", "note": "On its path the second molecule reacts by itself, and relays no proton, and the first only takes its place afterwards.", "r²SCAN+rVV10": -0.74, "CCSD(T) on a cluster": -0.6, "HSE06-D3(BJ)": -0.66, "rev-vdW-DF2": -0.68, "RPBE": -0.31, "ωB97M-V on a cluster": -0.64}, {"member": "0, (*Si)(*SiH)₂SiF, bond to *SiH (a chain bond)", "note": "Its own record lists a doubt.", "r²SCAN+rVV10": -0.74, "CCSD(T) on a cluster": -0.6, "HSE06-D3(BJ)": -0.66, "rev-vdW-DF2": -0.68, "RPBE": -0.3, "ωB97M-V on a cluster": -0.64}, {"member": "1, (*Si)(*SiH)SiF₂, bond to *Si (a back bond)", "note": "Its own record lists a doubt. On its path the second molecule reacts by itself, and relays no proton, and the first only takes its place afterwards. Earlier steps pressed their atoms into a tight place, and the value includes the relief of any strain there.", "r²SCAN+rVV10": -0.75, "HSE06-D3(BJ)": -0.66, "rev-vdW-DF2": -0.68, "RPBE": -0.31, "ωB97M-V on a cluster": -0.63}, {"member": "1, (*Si)(*SiH)SiF₂, bond to *SiH (a chain bond)", "note": "Its own record lists a doubt. Earlier steps pressed their atoms into a tight place, and the value includes the relief of any strain there.", "r²SCAN+rVV10": -0.73, "HSE06-D3(BJ)": -0.61, "rev-vdW-DF2": -0.65, "RPBE": -0.27}, {"member": "2, (*Si)SiF₃, bond to *Si (a back bond)", "note": "On its path the second molecule reacts by itself, and relays no proton, and the first only takes its place afterwards. Earlier steps left its group in a pit, and the value includes the relief of any strain there.", "r²SCAN+rVV10": -0.66, "CCSD(T) on a cluster": -0.53, "HSE06-D3(BJ)": -0.57, "rev-vdW-DF2": -0.59, "RPBE": -0.21, "ωB97M-V on a cluster": -0.55}], "agreement": {"margin": 0.03, "all methods but CCSD(T) on a cluster and RPBE and ωB97M-V on a cluster": {"on_each_member's_sign": {"agree": 5, "disagree": 0}, "on_each_pair's_order": {"agree": 4, "disagree": 0, "too_close_to_tell": 6}}, "all methods": {"on_each_member's_sign": {"agree": 5, "disagree": 0}, "on_each_pair's_order": {"agree": 4, "disagree": 0, "too_close_to_tell": 6}}, "HSE06-D3(BJ) against r²SCAN+rVV10": {"on_each_member's_sign": {"agree": 5, "disagree": 0}, "on_each_pair's_order": {"agree": 4, "disagree": 0, "too_close_to_tell": 6}, "mean_difference": 0.092, "mean_absolute_difference_as_percent_of_the_mean_size": 12.7, "mean_absolute_difference_in_changes_between_members_as_percent_of_their_mean_size": 47.4}, "rev-vdW-DF2 against r²SCAN+rVV10": {"on_each_member's_sign": {"agree": 5, "disagree": 0}, "on_each_pair's_order": {"agree": 4, "disagree": 0, "too_close_to_tell": 6}, "mean_difference": 0.068, "mean_absolute_difference_as_percent_of_the_mean_size": 9.4, "mean_absolute_difference_in_changes_between_members_as_percent_of_their_mean_size": 26.3}, "RPBE against r²SCAN+rVV10": {"on_each_member's_sign": {"agree": 5, "disagree": 0}, "on_each_pair's_order": {"agree": 4, "disagree": 0, "too_close_to_tell": 6}, "mean_difference": 0.444, "mean_absolute_difference_as_percent_of_the_mean_size": 61.3, "mean_absolute_difference_in_changes_between_members_as_percent_of_their_mean_size": 36.8}, "ωB97M-V on a cluster against r²SCAN+rVV10": {"on_each_member's_sign": {"agree": 4, "disagree": 0}, "on_each_pair's_order": {"agree": 3, "disagree": 0, "too_close_to_tell": 3}, "mean_difference": 0.107, "mean_absolute_difference_as_percent_of_the_mean_size": 14.9, "mean_absolute_difference_in_changes_between_members_as_percent_of_their_mean_size": 25.9}, "CCSD(T) on a cluster against r²SCAN+rVV10": {"on_each_member's_sign": {"agree": 3, "disagree": 0}, "on_each_pair's_order": {"agree": 2, "disagree": 0, "too_close_to_tell": 1}, "mean_difference": 0.137, "mean_absolute_difference_as_percent_of_the_mean_size": 19.2, "mean_absolute_difference_in_changes_between_members_as_percent_of_their_mean_size": 12.5}}}, {"quantity": "the reaction energy, in eV", "methods_and_checks": [{"for": ["0, (*Si)(*SiH)₂SiF, bond to *Si (a back bond)", "0, (*Si)(*SiH)₂SiF, bond to *SiH (a chain bond)", "1, (*Si)(*SiH)SiF₂, bond to *Si (a back bond)", "2, (*Si)SiF₃, bond to *Si (a back bond)"], "about": "Plane-wave PAW DFT on slabs in VASP 6.6.1, with no zero-point terms. A learned potential proposed the structures, r²SCAN+rVV10 converged them, and any other method is a single point on those. Where 17 saddles from the same search were set against experiments, mostly for small molecules on silicon and metals, r²SCAN+rVV10's energy from the gas was off by 0.38 eV on average (70% of their mean size), and too low in 16. Against seven measured activation energies of eliminations from silanes, halodisilanes and germanes in the gas, r²SCAN+rVV10 with zero-point terms was off by 0.18 eV on average (8%), and missed our mark on the changes between like reactions (0.28 eV off, or about 100% of their mean size). On those molecules ωB97M-V (7%) and CCSD(T) (5%) met our marks. The highest step of one atom's removal didn't predict the measured activation energies of eight whole etches of Si and SiO₂, and missed our mark. Three of those, all by halogens or their atoms, had a stage for which no path to a stable product was found, and the other five were off by 0.8 eV on average (about 80%). These checks, and any counts of repeated searches, are from calculations in our DFT code, another code. The quickest 26 of 28 steps that were searched afresh in both codes had the same sort of outcome, though in one a search found only a part of the path. Their r²SCAN+rVV10 barriers and other energies differed by a mean 0.018 eV (under 2%), and by at most 0.05 eV but for two reaction energies (0.13 and 0.28 eV), whose searches probably found different products. The other 2 weren't compared. RPBE has no dispersion term, so can put a state that dispersion binds, as it does a large adsorbed molecule, far too high. The methods' agreement is therefore also counted without it. A value “on a cluster” is a hybrid's on the slab, corrected to the named method on a cluster that is cut from it, and so isn't independent of that hybrid's."}, {"for": ["1, (*Si)(*SiH)SiF₂, bond to *SiH (a chain bond)"], "about": "Plane-wave PAW DFT on slabs in VASP 6.6.1, with no zero-point terms. A learned potential proposed the structures, r²SCAN+rVV10 converged them, and any other method is a single point on those. Where 17 saddles from the same search were set against experiments, mostly for small molecules on silicon and metals, r²SCAN+rVV10's energy from the gas was off by 0.38 eV on average (70% of their mean size), and too low in 16. Against seven measured activation energies of eliminations from silanes, halodisilanes and germanes in the gas, r²SCAN+rVV10 with zero-point terms was off by 0.18 eV on average (8%), and missed our mark on the changes between like reactions (0.28 eV off, or about 100% of their mean size). On those molecules ωB97M-V (7%) and CCSD(T) (5%) met our marks. The highest step of one atom's removal didn't predict the measured activation energies of eight whole etches of Si and SiO₂, and missed our mark. Three of those, all by halogens or their atoms, had a stage for which no path to a stable product was found, and the other five were off by 0.8 eV on average (about 80%). These checks, and any counts of repeated searches, are from calculations in our DFT code, another code. The quickest 26 of 28 steps that were searched afresh in both codes had the same sort of outcome, though in one a search found only a part of the path. Their r²SCAN+rVV10 barriers and other energies differed by a mean 0.018 eV (under 2%), and by at most 0.05 eV but for two reaction energies (0.13 and 0.28 eV), whose searches probably found different products. The other 2 weren't compared. RPBE has no dispersion term, so can put a state that dispersion binds, as it does a large adsorbed molecule, far too high. The methods' agreement is therefore also counted without it."}], "members": [{"member": "0, (*Si)(*SiH)₂SiF, bond to *Si (a back bond)", "note": "On its path the second molecule reacts by itself, and relays no proton, and the first only takes its place afterwards.", "r²SCAN+rVV10": -1.01, "CCSD(T) on a cluster": -0.95, "HSE06-D3(BJ)": -0.79, "rev-vdW-DF2": -0.89, "RPBE": -0.65, "ωB97M-V on a cluster": -1.02}, {"member": "0, (*Si)(*SiH)₂SiF, bond to *SiH (a chain bond)", "note": "Its own record lists a doubt.", "r²SCAN+rVV10": -0.42, "CCSD(T) on a cluster": -0.34, "HSE06-D3(BJ)": -0.24, "rev-vdW-DF2": -0.27, "RPBE": 0.26, "ωB97M-V on a cluster": -0.44}, {"member": "1, (*Si)(*SiH)SiF₂, bond to *Si (a back bond)", "note": "Its own record lists a doubt. On its path the second molecule reacts by itself, and relays no proton, and the first only takes its place afterwards. Earlier steps pressed their atoms into a tight place, and the value includes the relief of any strain there.", "r²SCAN+rVV10": -1.98, "HSE06-D3(BJ)": -1.76, "rev-vdW-DF2": -1.81, "RPBE": -1.85, "ωB97M-V on a cluster": -2.03}, {"member": "1, (*Si)(*SiH)SiF₂, bond to *SiH (a chain bond)", "note": "Its own record lists a doubt. Earlier steps pressed their atoms into a tight place, and the value includes the relief of any strain there. It's to the lowest product found. The path's own is -0.77 eV in r²SCAN+rVV10.", "r²SCAN+rVV10": -0.92, "HSE06-D3(BJ)": -0.69, "rev-vdW-DF2": -0.72, "RPBE": -0.19}, {"member": "2, (*Si)SiF₃, bond to *Si (a back bond)", "note": "On its path the second molecule reacts by itself, and relays no proton, and the first only takes its place afterwards. Earlier steps left its group in a pit, and the value includes the relief of any strain there.", "r²SCAN+rVV10": -2.6, "CCSD(T) on a cluster": -2.66, "HSE06-D3(BJ)": -2.38, "rev-vdW-DF2": -2.44, "RPBE": -3.29, "ωB97M-V on a cluster": -2.6}], "agreement": {"margin": 0.03, "all methods but CCSD(T) on a cluster and RPBE and ωB97M-V on a cluster": {"on_each_member's_sign": {"agree": 5, "disagree": 0}, "on_each_pair's_order": {"agree": 10, "disagree": 0}}, "all methods": {"on_each_member's_sign": {"agree": 4, "disagree": 1}, "on_each_pair's_order": {"agree": 10, "disagree": 0}}, "HSE06-D3(BJ) against r²SCAN+rVV10": {"on_each_member's_sign": {"agree": 5, "disagree": 0}, "on_each_pair's_order": {"agree": 10, "disagree": 0}, "mean_difference": 0.214, "mean_absolute_difference_as_percent_of_the_mean_size": 15.4, "mean_absolute_difference_in_changes_between_members_as_percent_of_their_mean_size": 1.8}, "rev-vdW-DF2 against r²SCAN+rVV10": {"on_each_member's_sign": {"agree": 5, "disagree": 0}, "on_each_pair's_order": {"agree": 10, "disagree": 0}, "mean_difference": 0.16, "mean_absolute_difference_as_percent_of_the_mean_size": 11.5, "mean_absolute_difference_in_changes_between_members_as_percent_of_their_mean_size": 3.3}, "RPBE against r²SCAN+rVV10": {"on_each_member's_sign": {"agree": 4, "disagree": 1}, "on_each_pair's_order": {"agree": 10, "disagree": 0}, "mean_difference": 0.242, "mean_absolute_difference_as_percent_of_the_mean_size": 37.4, "mean_absolute_difference_in_changes_between_members_as_percent_of_their_mean_size": 62.5}, "ωB97M-V on a cluster against r²SCAN+rVV10": {"on_each_member's_sign": {"agree": 4, "disagree": 0}, "on_each_pair's_order": {"agree": 6, "disagree": 0}, "mean_difference": -0.02, "mean_absolute_difference_as_percent_of_the_mean_size": 1.3, "mean_absolute_difference_in_changes_between_members_as_percent_of_their_mean_size": 2.1}, "CCSD(T) on a cluster against r²SCAN+rVV10": {"on_each_member's_sign": {"agree": 3, "disagree": 0}, "on_each_pair's_order": {"agree": 3, "disagree": 0}, "mean_difference": 0.0267, "mean_absolute_difference_as_percent_of_the_mean_size": 5.0, "mean_absolute_difference_in_changes_between_members_as_percent_of_their_mean_size": 6.4}}}]}